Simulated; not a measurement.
{"series": "A free film of polar orthorhombic (Pca2₁) Hf0.5Zr0.5O2 with (101) faces, 8 layers of cations thick, at its crystal's own lattice, with 1 × (H2O taken up) on each face of the cell", "what_changes": "what cancels the polarisation's bound charge", "about": "These values are gathered from the members' own records, and the series may have further members that aren't given here. A pair of members is compared in the methods that have both. The methods disagree on it if two put it in opposite orders, each by more than any stated margin, and it's otherwise too close to tell if one is within that margin. Signs are counted likewise. A percentage is null where the mean size is within the margin. Agreement between methods doesn't show that they're right.", "quantities": [{"quantity": "the film's energy over the compound's usual crystal, against free H2O at 0 K, in meV per cation", "methods_and_checks": [{"for": ["nothing"], "about": "Single points, in VASP unless another code is named, on r²SCAN+rVV10 structures that the learned potential PET-MAD searched, at 0 K with static nuclei. One-shot HSE06 is HSE06's energy and levels on r²SCAN+rVV10's orbitals, without self-consistency. r²SCAN+rVV10's adsorption energies of water, with no vibrations, against 10 heats measured on oxides' powders: 39% off on average (our mark is 25%), and 10 are too large in size; the changes between them are 59% off (mark 50%), and 26 of 33 go the right way. This missed our marks. r²SCAN+rVV10's adsorption energies of water and ammonia, with no vibrations, against 6 from thermal desorption off single faces of TiO2 and MgO: 24% off on average (our mark is 25%), and 5 are too large in size; the changes between them are 40% off (mark 50%), and 6 of 6 go the right way. This met our marks. r²SCAN+rVV10's surface energies with water, against 7 measured on powders: 62% off on average (our mark is 25%), and 0 are too large in size; the changes between them are 92% off (mark 50%), and 13 of 17 go the right way. This missed our marks. A search with twice the effort, from another seed, found a lower form, by over 0.02 J/m², in 3 of 34 films with an ending or moved ions that keep their phase. The largest gain was 0.09 J/m², or 8% of their mean surface energy. The records give the forms so found, but a film with no such start may have missed as much."}, {"for": ["1 × (H⁺ taken off on the polarisation's positive face and H⁺ added on its negative one)"], "about": "Single points, in VASP unless another code is named, on r²SCAN+rVV10 structures that the learned potential PET-MAD searched, at 0 K with static nuclei. One-shot HSE06 is HSE06's energy and levels on r²SCAN+rVV10's orbitals, without self-consistency. It hasn't been checked against measurements. A search with twice the effort, from another seed, found a lower form, by over 0.02 J/m², in 3 of 34 films with an ending or moved ions that keep their phase. The largest gain was 0.09 J/m², or 8% of their mean surface energy. The records give the forms so found, but a film with no such start may have missed as much."}], "members": [{"member": "nothing", "note": "A film that we count as having left this phase is 0.08 J/m² lower in r²SCAN+rVV10. Its faces have over 11 μC/cm² of uncancelled charge. The bare film that its change counts from is only metastable, 0.21 J/m² over one that has left the phase, in r²SCAN+rVV10.", "r²SCAN+rVV10": 367.2, "r²SCAN": 322.7, "PBEsol": 304.7, "LDA": 319.1, "one-shot HSE06": 304.0}, {"member": "1 × (H⁺ taken off on the polarisation's positive face and H⁺ added on its negative one)", "note": "The bare film that its change counts from is only metastable, 0.21 J/m² over one that has left the phase, in r²SCAN+rVV10.", "r²SCAN+rVV10": 341.4, "r²SCAN": 306.7, "PBEsol": 292.5, "LDA": 304.2, "one-shot HSE06": 310.3, "HSE06": 309.5}], "agreement": {"margin": 3.0, "all methods": {"on_each_member's_sign": {"agree": 2, "disagree": 0}, "on_each_pair's_order": {"agree": 0, "disagree": 1}}, "r²SCAN against r²SCAN+rVV10": {"on_each_member's_sign": {"agree": 2, "disagree": 0}, "on_each_pair's_order": {"agree": 1, "disagree": 0}, "mean_difference": -39.6, "mean_absolute_difference_as_percent_of_the_mean_size": 11.2, "mean_absolute_difference_in_changes_between_members_as_percent_of_their_mean_size": 38.0}, "PBEsol against r²SCAN+rVV10": {"on_each_member's_sign": {"agree": 2, "disagree": 0}, "on_each_pair's_order": {"agree": 1, "disagree": 0}, "mean_difference": -55.7, "mean_absolute_difference_as_percent_of_the_mean_size": 15.7, "mean_absolute_difference_in_changes_between_members_as_percent_of_their_mean_size": 52.7}, "LDA against r²SCAN+rVV10": {"on_each_member's_sign": {"agree": 2, "disagree": 0}, "on_each_pair's_order": {"agree": 1, "disagree": 0}, "mean_difference": -42.6, "mean_absolute_difference_as_percent_of_the_mean_size": 12.0, "mean_absolute_difference_in_changes_between_members_as_percent_of_their_mean_size": 42.2}, "one-shot HSE06 against r²SCAN+rVV10": {"on_each_member's_sign": {"agree": 2, "disagree": 0}, "on_each_pair's_order": {"agree": 0, "disagree": 1}, "mean_difference": -47.1, "mean_absolute_difference_as_percent_of_the_mean_size": 13.3, "mean_absolute_difference_in_changes_between_members_as_percent_of_their_mean_size": 124.4}}}, {"quantity": "the film's gap, in eV", "methods_and_checks": ["Single points, in VASP unless another code is named, on r²SCAN+rVV10 structures that the learned potential PET-MAD searched, at 0 K with static nuclei. One-shot HSE06 is HSE06's energy and levels on r²SCAN+rVV10's orbitals, without self-consistency. The crystals' ionisation energies in HSE06, one-shot or self-consistent, against 9 from photoemission on oxides and GaN: 7% off on average (our mark is 10%), and 3 are too large in size; the changes between them are 71% off (mark 50%), and 24 of 27 go the right way. This missed our marks. A search with twice the effort, from another seed, found a lower form, by over 0.02 J/m², in 3 of 34 films with an ending or moved ions that keep their phase. The largest gain was 0.09 J/m², or 8% of their mean surface energy. The records give the forms so found, but a film with no such start may have missed as much. With hydrogen on the faces, the levels depend on which of several nearly tied arrangements is lowest. In 33 of our first 94 watered films with several forms, those within 0.1 eV of each other differed by over 0.5 eV in the vacuum's step, and by up to 1.9 eV, or 30% of an ionisation energy. One-shot gaps are wider than self-consistent ones by 10% in TiO2, 32% in CeO2, and within 5% of them in our other compounds that had both."], "members": [{"member": "nothing", "note": "A film that we count as having left this phase is 0.08 J/m² lower in r²SCAN+rVV10. Its faces have over 11 μC/cm² of uncancelled charge. The bare film that its change counts from is only metastable, 0.21 J/m² over one that has left the phase, in r²SCAN+rVV10.", "r²SCAN+rVV10": 3.35, "one-shot HSE06": 4.6}, {"member": "1 × (H⁺ taken off on the polarisation's positive face and H⁺ added on its negative one)", "note": "The bare film that its change counts from is only metastable, 0.21 J/m² over one that has left the phase, in r²SCAN+rVV10.", "r²SCAN+rVV10": 4.38, "one-shot HSE06": 5.58, "HSE06": 5.48}], "agreement": {"margin": 0.05, "all methods": {"on_each_member's_sign": {"agree": 2, "disagree": 0}, "on_each_pair's_order": {"agree": 1, "disagree": 0}}, "one-shot HSE06 against r²SCAN+rVV10": {"on_each_member's_sign": {"agree": 2, "disagree": 0}, "on_each_pair's_order": {"agree": 1, "disagree": 0}, "mean_difference": 1.22, "mean_absolute_difference_as_percent_of_the_mean_size": 31.7, "mean_absolute_difference_in_changes_between_members_as_percent_of_their_mean_size": 4.9}}}, {"quantity": "the vacuum's level beside the polarisation's negative face, over that beside its positive one, in eV", "methods_and_checks": ["Single points, in VASP unless another code is named, on r²SCAN+rVV10 structures that the learned potential PET-MAD searched, at 0 K with static nuclei. One-shot HSE06 is HSE06's energy and levels on r²SCAN+rVV10's orbitals, without self-consistency. It hasn't been checked against measurements. A search with twice the effort, from another seed, found a lower form, by over 0.02 J/m², in 3 of 34 films with an ending or moved ions that keep their phase. The largest gain was 0.09 J/m², or 8% of their mean surface energy. The records give the forms so found, but a film with no such start may have missed as much. With hydrogen on the faces, the levels depend on which of several nearly tied arrangements is lowest. In 33 of our first 94 watered films with several forms, those within 0.1 eV of each other differed by over 0.5 eV in the vacuum's step, and by up to 1.9 eV, or 30% of an ionisation energy."], "members": [{"member": "nothing", "note": "A film that we count as having left this phase is 0.08 J/m² lower in r²SCAN+rVV10. Its faces have over 11 μC/cm² of uncancelled charge. The bare film that its change counts from is only metastable, 0.21 J/m² over one that has left the phase, in r²SCAN+rVV10.", "r²SCAN+rVV10": 1.9, "r²SCAN": 1.91, "PBEsol": 1.71, "LDA": 1.69}, {"member": "1 × (H⁺ taken off on the polarisation's positive face and H⁺ added on its negative one)", "note": "The bare film that its change counts from is only metastable, 0.21 J/m² over one that has left the phase, in r²SCAN+rVV10.", "r²SCAN+rVV10": 0.29, "r²SCAN": 0.3, "PBEsol": 0.26, "LDA": 0.24}], "agreement": {"margin": 0.05, "all methods": {"on_each_member's_sign": {"agree": 2, "disagree": 0}, "on_each_pair's_order": {"agree": 1, "disagree": 0}}, "r²SCAN against r²SCAN+rVV10": {"on_each_member's_sign": {"agree": 2, "disagree": 0}, "on_each_pair's_order": {"agree": 1, "disagree": 0}, "mean_difference": 0.01, "mean_absolute_difference_as_percent_of_the_mean_size": 0.9, "mean_absolute_difference_in_changes_between_members_as_percent_of_their_mean_size": 0.0}, "PBEsol against r²SCAN+rVV10": {"on_each_member's_sign": {"agree": 2, "disagree": 0}, "on_each_pair's_order": {"agree": 1, "disagree": 0}, "mean_difference": -0.11, "mean_absolute_difference_as_percent_of_the_mean_size": 10.0, "mean_absolute_difference_in_changes_between_members_as_percent_of_their_mean_size": 9.9}, "LDA against r²SCAN+rVV10": {"on_each_member's_sign": {"agree": 2, "disagree": 0}, "on_each_pair's_order": {"agree": 1, "disagree": 0}, "mean_difference": -0.13, "mean_absolute_difference_as_percent_of_the_mean_size": 11.9, "mean_absolute_difference_in_changes_between_members_as_percent_of_their_mean_size": 9.9}}}, {"quantity": "the polar shift in the film's middle, as a percentage of the crystal's", "methods_and_checks": ["Single points, in VASP unless another code is named, on r²SCAN+rVV10 structures that the learned potential PET-MAD searched, at 0 K with static nuclei. One-shot HSE06 is HSE06's energy and levels on r²SCAN+rVV10's orbitals, without self-consistency. It hasn't been checked against measurements. A search with twice the effort, from another seed, found a lower form, by over 0.02 J/m², in 3 of 34 films with an ending or moved ions that keep their phase. The largest gain was 0.09 J/m², or 8% of their mean surface energy. The records give the forms so found, but a film with no such start may have missed as much. With hydrogen on the faces, the levels depend on which of several nearly tied arrangements is lowest. In 33 of our first 94 watered films with several forms, those within 0.1 eV of each other differed by over 0.5 eV in the vacuum's step, and by up to 1.9 eV, or 30% of an ionisation energy."], "members": [{"member": "nothing", "note": "A film that we count as having left this phase is 0.08 J/m² lower in r²SCAN+rVV10. Its faces have over 11 μC/cm² of uncancelled charge. The bare film that its change counts from is only metastable, 0.21 J/m² over one that has left the phase, in r²SCAN+rVV10.", "r²SCAN+rVV10": 49.0}, {"member": "1 × (H⁺ taken off on the polarisation's positive face and H⁺ added on its negative one)", "note": "The bare film that its change counts from is only metastable, 0.21 J/m² over one that has left the phase, in r²SCAN+rVV10.", "r²SCAN+rVV10": 114.0}]}]}